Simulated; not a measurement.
{"formula": "HfNb", "space_group": "P2_1/m", "property": "relaxed structure and formation energy", "method": {"name": "r²SCAN", "program": "dft", "known_error": "On alloys and other crystals with few anions or none in our tests, it missed measured formation enthalpies by 0.05 eV per atom and volumes by 1.5% on average. Its competing phases and elements may have used any of our builds. Put on one zero, their energies agreed within 0.13 meV per atom in nine of ten, but about one magnetic run in fifty ended in another state."}, "notes": ["A learned potential took the relaxation's first steps, and DFT finished it. No distortion of lower symmetry was looked for, except any that an order of spins or orbitals brings, so the crystal may be unstable against one.", "The values with spin–orbit coupling rest on a further run, with no atom moved. All the others leave it out.", "The hull is built from a list of measured and predicted phases of these elements, in the same method. Most of those were relaxed by a learned potential and then loosely by DFT, which in a few left the potential's cell as it was.", "In our tests the cohesive energies of 22 transition metals missed by 0.4 eV per atom on average, and a compound carries its elements' errors in proportion.", "The states at the Fermi level are averaged over about 0.1 eV.", "The formation energy is relative to hcp Hf and bcc Nb."], "structure": {"cell": {"a": 3.025, "b": 4.684, "c": 5.799, "beta": 102.59}, "sites": [["Hf", "2e", 0.1632, 0.25, 0.3626], ["Nb", "2e", 0.5738, 0.25, 0.8863]], "relaxed_in": "r²SCAN", "before_relaxation": {"source": "a calculated one from the Alexandria database", "space_group": "P2_1/m", "cell": {"a": 3.036, "b": 4.706, "c": 5.779, "beta": 102.78}, "sites": [["Hf", "2e", 0.1612, 0.25, 0.3632], ["Nb", "2e", 0.5779, 0.25, 0.8862]]}}, "values": {"formation_energy_eV_per_atom": 0.072, "energy_above_hull_meV_per_atom": 72, "cohesive_energy_eV_per_atom": 6.32, "band_gap_eV": 0.0, "states_at_fermi_level_per_eV_per_atom": 1.3, "unenhanced_sommerfeld_coefficient_mJ_per_K2_per_mol_of_atoms": 3.06, "density_g_per_cm3": 11.24, "volume_Å3_per_atom": 20.05, "magnetic_order": "none", "formation_energy_with_spin_orbit_eV_per_atom": 0.069, "band_gap_with_spin_orbit_eV": 0.0, "states_at_fermi_level_with_spin_orbit_per_eV_per_atom": 1.32, "dimensions_of_bonding": 3, "is_polar": false, "nearest_neighbours_Å": {"Nb–Nb": 2.77, "Hf–Nb": 2.94}, "neighbours": {"Hf": "7 Nb at 2.94 to 3.34 Å and 6 Hf (2 at 3.03, 2 at 3.11 and 2 at 3.28 Å)", "Nb": "6 Nb (2 at 2.77, 2 at 3.03 and 2 at 3.52 Å) and 7 Hf at 2.94 to 3.34 Å"}, "lowest_mixture_of_other_formulas": [{"formula": "Hf", "share_of_atoms": 0.5}, {"formula": "Nb", "share_of_atoms": 0.5}], "energy_above_that_mixture_meV_per_atom": 72}, "measured": ["Measured on HfNb (phase not stated): band gap 0 eV (a metal, no gap)."], "notes_on_the_results": {"notes": ["Another structure of this formula, one from Alexandria in space group Imma, lies 22 meV per atom below the crystal. That structure has a formation energy of 0.050 eV per atom and 20.1 Å³ per atom, and is listed with 4 atoms in its primitive cell. On its own mesh of k-points, that structure's gap is zero in r²SCAN.", "No lower state came from starting with parallel or opposed spins."]}, "run_times": {"relaxation_and_ground_state": ["The learned potential PET-MAD, first guess at the structure, which DFT may not use (4 atoms): 24 s on 4 vCPUs (Intel Xeon).", "r²SCAN single point, 15 runs: from 8 s (4 atoms, 108 k-points, spin-polarised) to 28 s (8 atoms, 192 k-points, spin-polarised, light settings) on 4 vCPUs (Intel Xeon), summing to 4.6 min.", "r²SCAN relaxation, 2 runs (4 atoms, 6 steps): 11 s (480 k-points) and 28 s (2,640 k-points) on 16 vCPUs (Intel Xeon).", "r²SCAN single point with band energies (4 atoms, 588 k-points, bands at 736 k-points): 17 s on 16 vCPUs (Intel Xeon).", "r²SCAN single point with density of states (4 atoms, 1,900 k-points): 16 s on 16 vCPUs (Intel Xeon).", "r²SCAN+SOC single point with density of states (4 atoms, 1,900 k-points): 31 s on 16 vCPUs (Intel Xeon).", "Together these used 47 vCPU-minutes."]}}